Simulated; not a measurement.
{"formula": "Zr2NiPtSn2", "space_group": "Pm", "property": "refractive index and optical absorption", "method": {"name": "r²SCAN by independent particles, moved to HSE06's gap, without excitons, local fields, phonons or spin–orbit coupling", "program": "dft", "known_error": "In our tests on 54 crystals with direct gaps over 1.2 eV, it missed the refractive index measured below the gap by 3% on average, while Abbe numbers were about a quarter too high, and absorption near the edge was often only half the measured."}, "notes": ["If p, d or f levels of Pt form a band edge, spin–orbit coupling mixes them, which can brighten a weak or forbidden transition, though not one that parity forbids.", "The onsets share the error of HSE06's gap. In our tests on eight compounds of Cr, Fe, Co or Ni without moments, HSE06's gap was always wider than the measured one, by 0.5 to 2.3 eV, about as much as it lay above plain r²SCAN's.", "The remaining notes are on the crystal's structure and ground state.", "In an intermetallic compound, boride, carbide or silicide of a transition metal, the gap in r²SCAN can be too wide as well as too narrow.", "With spin–orbit coupling a gap in r²SCAN is usually too narrow, so it needn't be nearer the real one than the gap without."], "caution": "Some of these results are doubtful; see the notes after them.", "structure": {"cell": {"a": 7.669, "b": 4.42, "c": 14.658, "beta": 99.88}, "sites": [["Zr", "1a", 0, 0, 0], ["Zr", "1a", 0.2429, 0, 0.7506], ["Zr", "1a", 0.492, 0, 0.5022], ["Zr", "1a", 0.7466, 0, 0.2437], ["Zr", "1b", 0.0049, 0.5, 0.5034], ["Zr", "1b", 0.2458, 0.5, 0.2438], ["Zr", "1b", 0.5006, 0.5, 0.0035], ["Zr", "1b", 0.7575, 0.5, 0.755], ["Ni", "1a", 0.1857, 0, 0.5648], ["Ni", "1a", 0.687, 0, 0.0615], ["Ni", "1a", 0.939, 0, 0.8153], ["Ni", "1b", 0.1859, 0.5, 0.061], ["Pt", "1a", 0.4339, 0, 0.3102], ["Pt", "1b", 0.437, 0.5, 0.8147], ["Pt", "1b", 0.6868, 0.5, 0.5653], ["Pt", "1b", 0.9359, 0.5, 0.3106], ["Sn", "1a", 0.1235, 0, 0.3798], ["Sn", "1a", 0.3708, 0, 0.1183], ["Sn", "1a", 0.6337, 0, 0.8793], ["Sn", "1a", 0.8821, 0, 0.6299], ["Sn", "1b", 0.1192, 0.5, 0.8786], ["Sn", "1b", 0.3659, 0.5, 0.6251], ["Sn", "1b", 0.6239, 0.5, 0.3754], ["Sn", "1b", 0.8729, 0.5, 0.1182]], "relaxed_in": "r²SCAN", "starting_structure": "a calculated one from the Open Quantum Materials Database"}, "values": {"refractive_index_at_long_wavelengths": 4.17, "electronic_permittivity": 17.4, "refractive_index_at_589_nm": 5.09, "refractive_index_at_589_nm_by_polarisation": {"nearly perpendicular to the ab plane": 5.02, "at 5° from a": 5.11, "along b": 5.15}, "birefringence_at_long_wavelengths": 0.034, "birefringence_at_589_nm": 0.13, "abbe_number": null, "onset_of_direct_absorption_at_1_per_μm_eV": 1.39, "onset_above_band_gap_eV": 0.77, "onset_of_direct_absorption_at_10_per_μm_eV": 1.71, "direct_absorption_at_589_nm_per_μm": 40, "efficiency_of_an_ideal_solar_cell_0.5_μm_thick_by_direct_absorption_percent": 11.2}, "ground_state": {"method": "r²SCAN", "program": "dft", "energy_above_hull_meV_per_atom": 16, "magnetic_order": "none"}, "notes_on_the_results": {"notes": ["Every transition is moved up by 0.11 eV, which makes the least direct gap 0.80 eV, as in HSE06. The band gap in HSE06 is 0.62 eV, and without phonons nothing is absorbed between the two.", "The transition across r²SCAN's least direct gap, at Γ, is forbidden or nearly so: its Kane energy 2|p|²/m is under 0.01 eV. The first transition at that point whose mean Kane energy is 1 eV or more lies 1.40 eV higher.", "Direct absorption that is under 1 per μm, but can still matter in a thick piece, begins at the least direct gap of 0.80 eV.", "The polarisations' onsets lie close together: their spread, from where one reaches 1 per μm to where all do, is 0.03 eV.", "Up to 8 eV, the mean ε₂, smoothed by 0.1 eV, has a peak of 26 at 3.0 eV.", "Light of 589 nm lies above the direct gap, so the index there is the real part of a complex one, which we haven't tested and which can change fast with the wavelength. The mean index doesn't rise from 656 nm to 486, where it is 5.58 and 4.77, so it has no Abbe number.", "Sunlight (AM1.5G) offers 61.5 mA/cm² above the band gap of 0.62 eV, of which a film 500 nm thick on a mirror, with no reflection at its front, absorbs 36.1 by direct transitions. With only the radiative loss of a perfect absorber with that gap, a film's efficiency would be 11.2%.", "Spin–orbit coupling, which is left out, narrows the least direct gap by 0.09 eV, and may move the onsets by as much.", "The remaining notes are on the crystal's structure and ground state.", "The ground state's band edges weren't searched for again with spin–orbit coupling, so its gap with that may be too wide."]}, "run_times": {"this_property": ["HSE06 single point with band energies (24 atoms, 32 k-points, bands at 3 k-points): 63 s on 32 vCPUs (AMD EPYC).", "r²SCAN single point with independent-particle optics (24 atoms, 70 k-points, 350 bands, k·p interpolation between the k-points): 2.4 min on 16 vCPUs (AMD EPYC).", "r²SCAN single point with independent-particle optics (24 atoms, 70 k-points, 1 k-point for the optics, 114 empty bands): 93 s on 16 vCPUs (AMD EPYC).", "Together these used 96 vCPU-minutes."]}}